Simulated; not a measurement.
{"formula": "Ti6WAl5", "space_group": "Cmmm", "property": "plasma frequency and Fermi velocity", "method": {"name": "r²SCAN", "program": "The DFT code and BoltzTraP2 26.3.1", "known_error": "In our tests on 28 metals, its plasma frequencies missed the measured ones by 13% in the median and were mostly too high, most of all in the magnets Fe and FeSn, at 1.7 and 2.6 times the measured."}, "notes": ["BoltzTraP2 interpolated the bands from 484 irreducible k-points. The sums over the Fermi surface are at 300 K, without spin–orbit coupling. The plasma frequency is Drude's, unscreened. All electrons are taken to have one mean free path λ, which isn't calculated. Correlations that make electrons heavier are left out."], "values": {"plasma_frequency_eV": 2.79, "rms_fermi_velocity_1e5_m_per_s": 2.33, "resistivity_times_mean_free_path_1e-16_ohm_m2": 15.7, "lowest_plasma_frequency_eV": 2.47, "highest_plasma_frequency_eV": 3.04, "resistivity_times_mean_free_path_along_best_axis_1e-16_ohm_m2": 13.1, "resistivity_times_mean_free_path_along_worst_axis_1e-16_ohm_m2": 19.0}, "structure": {"cell": {"a": 4.128, "b": 12.549, "c": 7.441}, "sites": [["Ti", "4k", 0, 0, 0.24], ["Ti", "8n", 0, 0.3333, 0.245], ["W", "2b", 0.5, 0, 0], ["Al", "2c", 0.5, 0, 0.5], ["Al", "4i", 0, 0.1633, 0], ["Al", "4j", 0, 0.1671, 0.5]], "relaxed_in": "r²SCAN", "starting_structure": "a calculated one from the Alexandria database"}, "ground_state": {"method": "r²SCAN", "program": "dft", "energy_above_hull_meV_per_atom": 40, "magnetic_order": "none"}, "notes_on_the_results": {"notes": ["The plasma frequency is 3.04 eV along b, 2.82 along a and 2.47 along c, with a root mean square of 2.79. On their own k-mesh, these sums have 0.88 states per eV and atom at the Fermi level.", "The resistivity times λ is 13.1 × 10⁻¹⁶ Ω m² along b, 16.2 along a and 19.0 along c, with a harmonic mean of 15.7."]}, "run_times": {"this_property": ["r²SCAN single point with band energies, 5 runs (12 atoms, 240 k-points): from 8 s (bands at 83 k-points) to 18 s (bands at 320 k-points) on 16 vCPUs (AMD EPYC), summing to 67 s.", "BoltzTraP2, band interpolation and Boltzmann transport, 3 runs (12 atoms, 7 bands): from 3 s (83 irreducible k-points) to 3 s (484 irreducible k-points) on 4 vCPUs (AMD EPYC), summing to 9 s.", "Together these used 18 vCPU-minutes."]}}